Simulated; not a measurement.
{"formula": "KI", "space_group": "Fm-3m", "property": "relaxed structure and ground state", "method": {"name": "r²SCAN-L", "program": "VASP 6.6.1", "in_general": "The crystal is relaxed with density functional theory in VASP, a plane-wave PAW code, using r²SCAN-L, a meta-GGA functional that takes the density's Laplacian in place of the orbitals' kinetic energy, with spin. DFT starts from a learned potential's guess (PET-MAD or PET-OMat) where that lies near the starting structure, and from the starting structure too where the guess goes far. A few collinear magnetic orders are tried wherever a moment survives, and the relaxation keeps the starting symmetry unless such an order lowers it. All this is at 0 K, for perfectly ordered crystals, without zero-point energy, spin–orbit coupling, a Hubbard U or long-range dispersion forces. VASP gives the energies, forces and stresses, and our own optimiser moves the atoms and the cell, with the stress corrected for the finite cutoff. With moments it converges badly in VASP at these settings. In our tests on 16 small magnets a tenth of its runs failed, and only four crystals had a result after four or more hours on 16 CPUs. Four elements that it doesn't take here converged in it to energies that seem too low by over 0.1 eV per atom, and a compound could do the same.", "caveats": ["Spin–orbit coupling, which is left out, may narrow this gap. In our tests on 207 iodides, pooled over methods from PBE and r²SCAN to hybrids and G₀W₀, it took 0.2 eV off the gap in the median, and up to 0.5.", "In our tests this functional took one or more elements, which it isn't run on, to energies that seem too low by over 0.1 eV per atom. A compound could do the same."]}, "structure": {"cell": {"a": 7.039}, "sites": [["K", "4a", 0, 0, 0], ["I", "4b", 0.5, 0.5, 0.5]], "relaxed_in": "r²SCAN-L", "starting_structure": "a measured one from the Crystallography Open Database", "before_relaxation": {"space_group": "Fm-3m", "cell": {"a": 7.049}, "sites": [["K", "4a", 0, 0, 0], ["I", "4b", 0.5, 0.5, 0.5]]}}, "values": {"volume_Å3_per_atom": 43.59, "density_g_per_cm3": 3.16, "formation_energy_eV_per_atom": -1.641, "band_gap_eV": 4.4, "least_direct_gap_eV": 4.4, "magnetic_order": "none"}, "measured": ["Measured at an unlisted temperature: a = 7.066 Å (Wyckoff, Crystal Structures, volume 1, 1963; COD 9008654). The relaxed volume is 1.1% smaller.", "The calculation began from the structure of COD 9009735 (the Crystallography Open Database).", "That cell is probably in kX units, and so 0.2% too short, which makes its volume 0.6% too small."], "notes_on_the_results": {"notes": ["Relaxed KI: space group Fm-3m, 2 atoms in the primitive cell, 43.59 Å³ per atom, 3.16 g/cm³", "Neighbours: K has 6 I at 3.52 Å [KI₆ octahedron]. I has 6 K at 3.52 Å.", "Formation energy: −1.641 eV per atom, from bcc K (space group Im-3m) and solid I₂ (space group Cmce).", "Magnetism: no moments survive from a start with parallel spins.", "Band gap (r²SCAN-L): 4.40 eV, direct, at Γ. Spin–orbit coupling, which is left out, may narrow this gap. In our tests on 207 iodides, pooled over methods from PBE and r²SCAN to hybrids and G₀W₀, it took 0.2 eV off the gap in the median, and up to 0.5."]}, "run_times": {"this_calculation": ["VASP, r²SCAN-L single point (2 atoms, 4×4×4 k-mesh, spin-polarised, light settings): 37 s on 4 vCPUs (AMD EPYC).", "The learned potential PET-OMat, finite-difference Hessian to precondition DFT's relaxation, 2 runs (2 atoms): 8 to 10 s each on 4 vCPUs (AMD EPYC).", "VASP, r²SCAN-L relaxation, 2 runs (2 atoms, 3 steps): 70 s (6×6×6 k-mesh) and 73 s (4×4×4 k-mesh) on 4 vCPUs (AMD EPYC).", "VASP, r²SCAN-L single point with band energies (2 atoms, 5×5×5 k-mesh, bands at 49 k-points): 47 s on 4 vCPUs (Intel Xeon).", "Together these used 16 vCPU-minutes."]}}